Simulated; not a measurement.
{"formula": "Cs3Mo2Br9", "space_group": "P6_3/mmc", "property": "Bader charges", "method": {"name": "r²SCAN+U+rVV10 (U = 2.7 eV on Mo), with Bader's analysis of the density", "program": "our DFT code", "known_error": "In our tests on over 100 crystals, our DFT code's and VASP's mean charges of an element differed by 0.01 e in the median, and by about 0.3 e at most, in perchlorates, where our DFT code's match a calculation with all the electrons."}, "notes": ["A Bader charge is not an oxidation state: in a salt it's usually smaller, and in an alloy it also counts how the atoms share the space.", "Our own script averages the atoms' charges, and gives any maximum of the density on a bond between two like atoms of a non-metal or metalloid to those atoms.", "The remaining notes are on the crystal's structure and ground state.", "r²SCAN+U+rVV10 can choose the wrong magnetic order, or give one to a crystal that really has none."], "caution": "The crystal's structure or ground state is in some doubt; see the notes after the results.", "values": {"mean_charges_e": {"Cs": 0.86, "Mo": 1.5, "Br": -0.62}, "mean_basin_volumes_Å3": {"Cs": 37.5, "Mo": 15.1, "Br": 36.2}}, "structure": {"cell": {"a": 7.562, "c": 18.949}, "sites": [["Cs", "2b", 0, 0, 0.25], ["Cs", "4f", "1/3", "2/3", 0.0732], ["Mo", "4f", "1/3", "2/3", 0.6621], ["Br", "6h", 0.5046, 0.0092, 0.25], ["Br", "12k", 0.17, 0.34, 0.5878]], "relaxed_in": "r²SCAN+U+rVV10 (U = 2.7 eV on Mo)", "starting_structure": "a measured one from the Crystallography Open Database"}, "ground_state": {"method": "r²SCAN+U+rVV10", "program": "our DFT code", "energy_above_hull_meV_per_atom": 0, "magnetic_order": "antiferromagnetic"}, "notes_on_the_results": {"notes": ["The remaining notes are on the crystal's structure and ground state.", "The gap in r²SCAN+U+rVV10 may be too narrow, but a U on Mo or W can also open a gap in a crystal that is really a metal.", "A U works against bonds between atoms of Mo or W, and favours moments in their place: in our tests with r²SCAN, it removed the pairs of MoO₂'s measured structure, and took the real La₂Mo₂O₇ from 9 to 67 meV per atom above the hull. Here such atoms have moments and lie near enough to bond, so those moments, the structure and any gap may be false, and the crystal may seem more stable than it is."]}, "run_times": {"this_property": ["Our DFT code, r²SCAN+U+rVV10 single point with Bader charges (56 atoms, 30 k-points, spin-polarised): 3.0 min on 16 vCPUs (AMD EPYC)."]}}